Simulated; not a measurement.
{"formula": "CoMnBr4", "space_group": "C2/m", "property": "effective masses", "method": {"name": "r²SCAN+U+rVV10 without spin–orbit coupling or phonons, as the bare bands' conductivity masses, averaged over each edge's carriers at 300 K", "program": "The DFT code and BoltzTraP2 26.3.1"}, "notes": ["The layers lie in the bc plane.", "A carrier's mass is the harmonic mean over directions.", "The distance to the next band is the least at one k-point, among the states within 0.1 eV of the edge.", "The moments are held in their order, which a real crystal may have lost at 300 K. Another order, even of nearly the same energy, can halve or double a heavy mass.", "Values are capped at 50 mₑ. A heavier mass is only rough, and the interpolation's noise can make it far too light.", "These masses can depend strongly on the U, and with the same U two codes differed by a quarter in one of our tests. Real carriers in such a crystal may hop as small polarons, which are left out.", "The remaining notes are on the crystal's structure and ground state.", "In our tests on five chlorides and bromides, the gap in r²SCAN with a U was up to 1.5 eV too narrow.", "r²SCAN+U+rVV10 can choose the wrong magnetic order, or give one to a crystal that really has none."], "caution": "Some of these results are doubtful; see the notes after them.", "values": {"electron_mass_mₑ": 16, "electron_masses_by_direction_mₑ": {"along b": 8.7, "along c": 13, "normal to the bc plane": "over 50"}, "electron_mass_within_layers_mₑ": 10, "electron_density_of_states_mass_mₑ": 9.2, "effective_density_of_conduction_states_at_300_K_per_cm3": 6.9e+20, "distance_to_the_next_conduction_band_of_its_spin_eV": 0.42, "hole_mass_mₑ": 2.8, "hole_masses_by_direction_mₑ": {"along b": 1.4, "along c": 2.8, "normal to the bc plane": "over 50"}, "hole_mass_within_layers_mₑ": 1.9, "hole_density_of_states_mass_mₑ": 6.1, "effective_density_of_valence_states_at_300_K_per_cm3": 3.8e+20, "distance_to_the_next_valence_band_of_its_spin_eV": 0.0}, "structure": {"cell": {"a": 14.022, "b": 3.802, "c": 6.592, "beta": 118.09}, "sites": [["Co", "2a", 0, 0, 0], ["Mn", "2d", 0, 0.5, 0.5], ["Br", "4i", 0.1206, 0, 0.4462], ["Br", "4i", 0.3817, 0, 0.0405]], "relaxed_in": "r²SCAN+U+rVV10 (U = 2.3 eV on Co and 1.7 eV on Mn)", "starting_structure": "a calculated one from the Alexandria database"}, "ground_state": {"method": "r²SCAN+U+rVV10", "program": "dft", "energy_above_hull_meV_per_atom": 5, "magnetic_order": "antiferromagnetic"}, "notes_on_the_results": {"notes": ["Electrons: 8.70 mₑ along b, 12.9 along c and 4800 normal to the bc plane, with a harmonic mean of 15.6. Within the layers the mass runs from 8.70 mₑ along b to 12.9 along c, with a harmonic mean of 10.4. Their density-of-states mass, with all bands and valleys, is 9.15 mₑ. At the edge's own wavevector, the next band of its spin lies 0.65 eV higher. Among the states within 0.1 eV of the edge, that vertical distance falls to about 0.42 eV.", "Holes: 1.43 mₑ along b, 2.83 along c and 380 normal to the bc plane, with a harmonic mean of 2.84. Within the layers the mass runs from 1.43 mₑ along b to 2.83 along c, with a harmonic mean of 1.90. Their density-of-states mass, with all bands and valleys, is 6.10 mₑ. At the edge's own wavevector, the next band of its spin lies 0.01 eV lower. Among the states within 0.1 eV of the edge, that vertical distance falls to zero.", "The magnetic cell is twice as large as the crystal's primitive cell. That folds the bands, so the next band can be the same one, brought from another wavevector."], "on_the_method": {"known_error": "We have no test on magnets or on bands as narrow as its electrons', whose masses depend strongly on the functional and the U, and whose real carriers often hop as small polarons."}}, "run_times": {"this_property": ["r²SCAN+U+rVV10 single point with band energies, 7 runs (12 atoms, 144 k-points, spin-polarised): from 11 s (bands at 1 k-point) to 92 s (bands at 320 k-points) on 16 vCPUs, summing to 4.1 min.", "BoltzTraP2, band interpolation and Boltzmann transport (12 atoms, 10 bands, 647 irreducible k-points): 27 s on 4 vCPUs (Intel Xeon).", "Together these used 68 vCPU-minutes."]}}